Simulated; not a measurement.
{"formula": "Y3Rh", "space_group": "Cmcm", "property": "electric field gradients and quadrupole couplings", "method": {"name": "r²SCAN", "program": "dft", "known_error": "These runs use the DFT code's usual PAW data, as the ground state did."}, "notes": ["The gradients are for atoms at rest. Vzz is the tensor's principal value of largest size. A site's number counts its element's sites in the structure's order.", "The gradients are those of the magnetic state, whose order, uneven filling of the orbitals or slight distortion can give a site a gradient or an asymmetry that the structure's symmetry forbids. Where it makes a site's atoms differ, the largest is given."], "caution": "Some of these results are doubtful; see the notes after them.", "values": {"sites": {"Y1": {"Vzz_1e21_V_per_m2": 4.97, "asymmetry": 0.53}, "Y2": {"Vzz_1e21_V_per_m2": 1.98, "asymmetry": 0.03}, "Rh": {"Vzz_1e21_V_per_m2": 9.04, "asymmetry": 0.25, "Vzz_axis": "along a"}}}, "structure": {"cell": {"a": 3.78, "b": 12.24, "c": 9.455}, "sites": [["Y", "4c", 0, 0.0789, 0.25], ["Y", "8f", 0, 0.3596, 0.0686], ["Rh", "4c", 0, 0.7528, 0.25]], "relaxed_in": "r²SCAN", "starting_structure": "a calculated one from the Open Quantum Materials Database"}, "ground_state": {"method": "r²SCAN", "program": "dft", "energy_above_hull_meV_per_atom": 37, "magnetic_order": "ferromagnetic", "kind_of_order_is_decided_in_this_method": false}, "notes_on_the_results": {"notes": ["By Löwdin's projections in the DFT code, Rh's d orbitals hold 8.46 electrons, and dxy + dx²−y² − (dxz + dyz)/2 − dz² is −0.03, with z along the axis of Vzz. These counts move charge from anions to cations, so they compare only between sites with like neighbours, and to about 0.03 electron. A positive imbalance makes Vzz more positive, but uneven p orbitals, which aren't counted, often outweigh it.", "At Y1 and Y2, a coarser mesh of k-points may change the gradient by up to a quarter, or by 0.04 × 10²¹ V/m² where it is small.", "The remaining notes are on the crystal's structure and ground state.", "The crystal lies 37 meV per atom above another structure of this formula, one from the Materials Project in space group Pnma.", "The magnetic order is undecided, since a rougher run with opposed spins, which are slight within the atomic spheres, ended near or below parallel spins and wasn't followed up. DFT often gives a metal weak moments that the real one lacks, so this one's may not be real."]}, "run_times": {"this_property": ["r²SCAN single point with electric field gradients (8 atoms, 1,800 k-points, spin-polarised): 2.6 min on 16 vCPUs (Intel Xeon).", "r²SCAN single point with electric field gradients on a coarser k-mesh as a check (8 atoms, 864 k-points, spin-polarised): 3.1 min on 4 vCPUs (Intel Xeon).", "r²SCAN single point, 2 runs (8 atoms, 432 k-points, spin-polarised): 52 to 82 s each on 16 vCPUs.", "Together these used 90 vCPU-minutes."]}}